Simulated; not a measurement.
{"formula": "BiCuS", "space_group": "P1", "property": "lattice thermal conductivity", "of": {"temperature_K": 600}, "method": {"name": "the phonons' Boltzmann equation with three-phonon, four-phonon and isotope scattering but none by electrons, and wave-like tunnelling between branches, on forces from r²SCAN", "program": "The DFT code, phono3py 4.13 and FourPhonon 1.3, with our own scripts for the force constants", "known_error": "In our tests near 300 K, some in PBEsol, crystals that were too anharmonic for this method or had imaginary modes came out at 0.3 to 4 times the measured value."}, "notes": ["The crystal is taken as perfectly ordered, and any mixing of its elements on one kind of site, as in a solid solution, would usually lower the conductivity, and greatly if their masses differ widely.", "In r²SCAN the crystal has no gap, or one of under 0.1 eV. Heat that electrons carry, which is most of a good metal's, is left out, and so is their scattering of phonons. In our test, InAs, InSb and black phosphorus, whose calculated gaps are under 0.1 eV, came within 13% of their measured conductivities. Cu, TiC and θ-TaN came within 15% of the lattice's part in published calculations that have that scattering, but W was 4 times as high. Al was about 2 to 3.5 times as high as published even without it. TiN, HfN, TaC and NbC, which were checked for their high values, were 4 to 9 times as high as published lattice parts.", "An element's sites are numbered in the order in which the structure lists them.", "The supercells' electrons are smeared by 0.2 eV, which weakens any anomaly that comes from the Fermi surface.", "Wavevectors q are in the reciprocal axes of the conventional cell.", "The vibrations are calculated without spin–orbit coupling, which can shift them with such heavy atoms.", "The remaining notes are on the crystal's structure and ground state.", "r²SCAN puts Cu's and Ag's filled d levels too high, so such a compound's gap is typically 0.6 to 1.1 eV too narrow, and can close."], "caution": "Some of these results are doubtful; see the notes after them.", "values": {"conductivity_W_per_m_K": null}, "structure": {"cell": {"a": 4.073, "b": 5.818, "c": 6.306, "alpha": 82.97, "beta": 90.94, "gamma": 75.44}, "sites": [["Bi", "1a", 0, 0, 0], ["Bi", "1a", 0.4643, 0.0739, 0.6378], ["Cu", "1a", 0.3415, 0.5034, 0.2399], ["Cu", "1a", 0.8415, 0.5571, 0.7439], ["S", "1a", 0.3313, 0.5657, 0.5884], ["S", "1a", 0.86, 0.4411, 0.1035]], "relaxed_in": "r²SCAN", "starting_structure": "a calculated one from the Alexandria database"}, "ground_state": {"method": "r²SCAN", "program": "dft", "energy_above_hull_meV_per_atom": 75, "magnetic_order": "none"}, "notes_on_the_results": {"notes": ["The conductivity isn't settled, since in displacements as large as thermal motion's at 600 K the cubic forces are 40.1% of the harmonic ones, and we trust force constants of the lattice at rest only up to 30%. The fitted force constants give no imaginary phonon.", "Its phonons' widths are on average 15.2% of their frequencies, counting none as over 100%, where we trust this perturbation theory only up to 8%. Without four-phonon scattering, whose calculated rates are unsure once they are so high, the mean width would be 7.3%. The solution itself came to 0.47 W/(m K), as a mean over directions. That and the figures below may be far off, and count as no values. In our tests, crystals that were too anharmonic mostly came out at 0.4 to 0.9 times their measured conductivities, but CuI at 4 times. The force constants were fitted to the forces in 296 randomly displaced supercells, without the long-range forces of Born charges, which need a gap.", "By direction, the solution came to 0.67 W/(m K) along a, 0.48 along b and 0.31 along c, and its principal values are 0.29, 0.42 and 0.69. The lowest lies 15° from the normal to a and b.", "The heat capacity is 1.71 MJ/(m³ K). In displacements as large as classical thermal motion's, the cubic forces are 40% of the harmonic ones. The strongest bonds set that figure, which says little of a loosely held atom. Over all the modes, most of which carry little heat, the phonons' widths are on average 15.2% of their frequencies, and would be 7.3% without four-phonon scattering. Four-phonon collisions make 39% of the scattering of those that carry the heat.", "Half of the heat is carried by phonons below 37 cm⁻¹, and nine tenths below 147, in a spectrum that reaches 326 and whose widest gap runs from 234 to 255. Half is carried by free paths of over 1.7 nm, in modes that hold 4.7% of the heat capacity. Half is carried by phonons that are faster than 1.4 km/s, and half by those that live longer than 1.2 ps. These medians follow whichever modes still carry the heat, so more scattering can raise them. Those figures are of the mean over directions. In the worst one, half of the heat is carried by modes that hold 1.1% of the heat capacity, and the carriers' velocities have a median component that way of 0.90 km/s, and their lifetimes a median of 1.1 ps. In the best, those are 3.1%, 1.2 km/s and 1.1 ps.", "By frequency, in steps of 20 cm⁻¹ from zero, the shares of the heat are 27, 26, 12, 5, 8, 7, 5, 2, 1 and 3%, with 5% above 200. By branch, counted from the lowest at each wavevector, the first 6 carry 14, 27, 16, 5, 4 and 2%, and the other 12 together 32%.", "These are the 8 modes with the largest shares of the heat on this mesh of 2,057 wavevectors, each with its number of equivalent wavevectors, its frequency, speed and lifetime, and their joint share: branch 2 at q = (0, 0, 1/11), ×2, 7 cm⁻¹, 1.3 km/s, 60 ps, 1.7%; branch 3 at q = (1/17, 0, 0), ×2, 17 cm⁻¹, 2.9 km/s, 6.2 ps, 0.8%; branch 2 at q = (1/17, 1/11, 1/11), ×2, 14 cm⁻¹, 2.2 km/s, 11 ps, 0.8%; branch 2 at q = (1/17, 1/11, 0), ×2, 14 cm⁻¹, 2.4 km/s, 8.1 ps, 0.8%; branch 3 at q = (1/17, 1/11, 0), ×2, 18 cm⁻¹, 2.6 km/s, 6.5 ps, 0.8%; branch 3 at q = (0, 1/11, 0), ×2, 16 cm⁻¹, 2.9 km/s, 4.8 ps, 0.7%; branch 1 at q = (1/17, 0, 0), ×2, 5 cm⁻¹, 1.5 km/s, 19 ps, 0.7%; branch 2 at q = (1/17, 0, 0), ×2, 7 cm⁻¹, 1.3 km/s, 20 ps, 0.6%. The modes nearest Γ also stand for the longer waves that the mesh misses, so their shares, and those of the lowest frequencies, depend on the mesh. The four-phonon rates are sampled at random, so the lifetime and share of a mode that is scattered mostly that way can be far off.", "It would be 55% higher without four-phonon scattering, the same with one isotope of each element, and 2% lower by relaxation times, which treat every collision as resisting the flow. Tunnelling between modes gives 32% of it, or 0.15 W/(m K), which is left out of the shares of the heat above. Our own correction for the longest sound waves, which phono3py's mesh samples poorly, gives 4% of the conductivity. In grains of 100 nm, whose walls scatter every phonon, it is 0.45 W/(m K), or 96% as much. That includes 0.15 W/(m K) of tunnelling, which was calculated again with the walls' scattering added to the modes' widths. Of the heat in those grains, tunnelling aside, half is carried below 40 cm⁻¹ and nine tenths below 151, and the lowest three branches carry 55%. With tunnelling, the conductivity within such a grain is 0.65 W/(m K) along a, 0.46 along b and 0.29 along c. Tunnelling isn't calculated again for the mean values without four-phonon scattering and with one isotope of each element, but is held at 0.15 W/(m K).", "By the fitted force constants, the lowest optical mode at Γ is 29 cm⁻¹, with 42% of its kinetic energy on Bi (21% on Bi2 and 21% on Bi1), 37% on Cu (20% on Cu1 and 17% on Cu2) and 21% on S (12% on S2); and the lowest mode of the waves that double the cell, at q = (0, 0, 1/2), is 8 cm⁻¹, with 78% of its kinetic energy on Bi (56% on Bi1 and 21% on Bi2) and 13% on Cu (10% on Cu1). Under 40 cm⁻¹ the fit can be off by tens of cm⁻¹, and can hide a weak instability. A mode can be low because its atoms are heavy, so these shares needn't show which atom is held most loosely.", "At 600 K its phonons are strongly damped. Heat then also shifts their frequencies, which is left out, and can change the value by a third or more.", "In its harmonic spectrum, by frozen waves, a mode at Γ or on the zone's boundary is too soft, beside the calculation's noise, to be sure of its frequency or that it's real.", "The remaining notes are on the crystal's structure and ground state.", "Spin–orbit coupling takes the ground state's density of states at the Fermi level from 0.09 to 0.19 per eV per atom."]}, "run_times": {"this_property": ["Drawing of randomly displaced supercells: 1 s on 4 vCPUs (AMD EPYC).", "r²SCAN single point, 298 runs: from 8 s (18 atoms, 48 k-points) to 37 s (30 atoms, 4×4×4 k-mesh) on 16 vCPUs (AMD EPYC), summing to 76 min.", "r²SCAN single point, 2 runs (18 atoms, 36 k-points): 32 s each on 4 vCPUs (AMD EPYC).", "phono3py and FourPhonon, phonon Boltzmann transport with three-phonon scattering and randomly sampled four-phonon processes, after a fit of force constants to given forces (6 atoms, 2,057 three-phonon q-points): 8.7 min on 16 vCPUs (Intel Xeon).", "Together these used 23 vCPU-hours."]}}